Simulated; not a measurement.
{"material": "Ge/Si₀.₆₈₇₅Ge₀.₃₁₂₅ on Ge(001)", "family": "junctions of silicon, germanium and tin", "design": {"substrate": "Ge", "face": "001", "first": "Ge", "second": "Si0.6875Ge0.3125"}, "junction": "Ge/Si₀.₆₈₇₅Ge₀.₃₁₂₅ on Ge(001)", "substrate": "Ge", "face": "001", "method": "VASP. Each layer is strained to the substrate's lattice and relaxed in r²SCAN+rVV10. Its band edges are HSE06's, plus the shift that spin–orbit coupling gives the valence edge in r²SCAN. A superlattice of the two, relaxed in r²SCAN, lines them up. An alloy's conduction edge is the centre of its lowest unfolded valley. Its valence edge comes from the centre of its cell's three top levels, split again by the standard three-band formula, with its parents' calculated splitting under this strain and the cell's own strength of spin–orbit coupling.", "check_against_measurements": {"summary": "Against 19 measured junctions on (001), the barrier for holes missed by 0.10 eV on average, which passed narrowly. Most were measured by only one laboratory each, 17 have pure silicon as one side, and only three differ in tin, by up to 10%. The four barriers for electrons all join silicon to alloys with at most 35% germanium, so those in germanium-rich or tin alloys are unchecked, as are junctions of germanium with its tin alloys, the (110) face and the gaps.", "properties": {"barrier for holes": {"bar": "met", "least_change_taken_as_resolved": "0.2 eV"}, "barrier for electrons": {"bar": "missed, with only four measured junctions against the six needed, though those were 0.05 eV off on average", "least_change_taken_as_resolved": "0.2 eV"}}}, "limits": "The atoms are at rest and the interfaces abrupt. Each layer is taken as coherent and uniform, whether or not it could be grown so. This method's gaps are mostly too small, by up to about 0.3 eV in cubic III–V compounds, 0.5 in cubic II–VI ones and 0.9 in ZnO, so it can close a narrow gap that is really open. Against the centre of the top levels in cells of 256 atoms, in r²SCAN without spin–orbit coupling, an alloy's valence edge was mostly within 0.04 eV, but up to 0.12 too low in alloys of very unlike anions, whose highest, partly localised level lay up to 0.18 above it. The small cell also mixes the valleys, so the conduction edge can lie 0.3 eV above the cell's lowest level, and is then uncertain by about 0.1.", "definition": "A barrier is the step in energy that a carrier meets in passing from the first layer into the second, as the mean of the superlattice's two interfaces. For electrons it is the second layer's conduction edge less the first's, and for holes the first layer's valence edge less the second's.", "barriers_eV": {"HSE06": {"electrons": -0.518, "holes": 0.284}, "HSE06 with spin–orbit coupling": {"electrons": -0.518, "holes": 0.371}}, "alignment_as_calculated": "of type II, with electrons in the second layer and holes in the first, whose edges lie 0.20 eV apart (within the method's error of touching)", "first_layer": {"material": "Ge", "cell": "four atoms", "unstrained_a_by_Vegards_law_A": 5.65, "mean_strain_in_plane_percent": 0.0, "strain_along_growth_axis_percent": 0.0, "mean_tensile_stress_in_plane_GPa": -0.0, "mean_bond_lengths_A": {"Ge–Ge": 2.447}, "band_gap_eV": {"HSE06": 0.812, "HSE06 with spin–orbit coupling": 0.716}, "HSE06_valleys_above_conduction_edge_eV": {"L": [-0.0, -0.0, 0.0, 0.0], "Γ": [0.09], "Δ": [0.24, 0.24, 0.24], "X": [0.44, 0.44, 0.44]}, "r2SCAN_splitting_of_top_two_valence_bands_eV": 0.0, "structure_before_relaxing": {"cell_A": [[3.995, 0.0, 0.0], [0.0, 3.995, 0.0], [0.0, 0.0, 5.65]], "symbols": ["Ge", "Ge", "Ge", "Ge"], "positions_A": [[0.0, 0.0, 0.706], [1.998, 0.0, 2.119], [1.998, 1.998, 3.531], [0.0, 1.998, 4.944]]}, "structure_after_relaxing": {"cell_A": [[3.995, 0.0, 0.0], [0.0, 3.995, 0.0], [0.0, 0.0, 5.65]], "symbols": ["Ge", "Ge", "Ge", "Ge"], "positions_A": [[0.0, 0.0, 0.706], [1.998, 0.0, 2.119], [1.998, 1.998, 3.531], [0.0, 1.998, 4.944]]}}, "second_layer": {"material": "Si0.6875Ge0.3125", "cell": "one special quasirandom structure of 32 atoms", "unstrained_a_by_Vegards_law_A": 5.5, "mean_strain_in_plane_percent": 2.73, "strain_along_growth_axis_percent": -2.26, "mean_tensile_stress_in_plane_GPa": 4.5, "mean_bond_lengths_A": {"Ge–Ge": 2.459, "Si–Ge": 2.422, "Si–Si": 2.385}, "band_gap_eV": {"HSE06": 0.577, "HSE06 with spin–orbit coupling": 0.568}, "HSE06_valleys_above_conduction_edge_eV": {"Δ": [0.47, 0.47, 0.0], "X": [0.55, 0.54, 0.18], "L": [0.74, 0.75, 0.75, 0.74], "Γ": [1.92]}, "splitting_of_top_two_valence_bands_from_its_parents_under_this_strain_eV": 0.316, "small_cells_own_highest_level_above_the_valence_edge_eV": -0.006, "structure_before_relaxing": {"cell_A": [[7.99, 0.0, 0.0], [0.0, 7.99, 0.0], [0.0, 0.0, 10.725]], "symbols": ["Si", "Si", "Ge", "Si", "Ge", "Si", "Si", "Si", "Si", "Si", "Si", "Si", "Si", "Ge", "Si", "Si", "Ge", "Si", "Ge", "Si", "Si", "Si", "Si", "Si", "Si", "Ge", "Ge", "Ge", "Ge", "Ge", "Si", "Si"], "positions_A": [[0.0, 0.0, 0.67], [1.998, 0.0, 2.011], [1.998, 1.998, 3.352], [0.0, 1.998, 4.692], [0.0, 0.0, 6.033], [1.998, 0.0, 7.374], [1.998, 1.998, 8.714], [0.0, 1.998, 10.055], [0.0, 3.995, 0.67], [1.998, 3.995, 2.011], [1.998, 5.993, 3.352], [0.0, 5.993, 4.692], [0.0, 3.995, 6.033], [1.998, 3.995, 7.374], [1.998, 5.993, 8.714], [0.0, 5.993, 10.055], [3.995, 0.0, 0.67], [5.993, 0.0, 2.011], [5.993, 1.998, 3.352], [3.995, 1.998, 4.692], [3.995, 0.0, 6.033], [5.993, 0.0, 7.374], [5.993, 1.998, 8.714], [3.995, 1.998, 10.055], [3.995, 3.995, 0.67], [5.993, 3.995, 2.011], [5.993, 5.993, 3.352], [3.995, 5.993, 4.692], [3.995, 3.995, 6.033], [5.993, 3.995, 7.374], [5.993, 5.993, 8.714], [3.995, 5.993, 10.055]]}, "structure_after_relaxing": {"cell_A": [[7.99, 0.0, 0.0], [0.0, 7.99, 0.0], [0.0, 0.0, 10.752]], "symbols": ["Si", "Si", "Ge", "Si", "Ge", "Si", "Si", "Si", "Si", "Si", "Si", "Si", "Si", "Ge", "Si", "Si", "Ge", "Si", "Ge", "Si", "Si", "Si", "Si", "Si", "Si", "Ge", "Ge", "Ge", "Ge", "Ge", "Si", "Si"], "positions_A": [[0.004, -0.0, 0.663], [1.964, -0.022, 2.007], [1.993, 1.997, 3.35], [0.005, 2.015, 4.725], [0.008, -0.003, 6.071], [2.02, 0.005, 7.43], [1.991, 1.972, 8.762], [0.008, 1.983, 10.086], [0.029, 3.996, 0.628], [1.996, 4.017, 1.983], [1.967, 5.993, 3.328], [0.03, 5.975, 4.703], [0.005, 3.998, 6.022], [1.964, 3.991, 7.423], [1.995, 6.019, 8.755], [0.004, 6.008, 10.078], [3.991, -0.004, 0.669], [6.026, 0.003, 1.987], [5.998, 1.97, 3.372], [3.99, 1.96, 4.719], [3.988, 0.022, 6.091], [5.972, 0.001, 7.424], [5.999, 1.976, 8.768], [3.987, 2.015, 10.066], [3.965, 4.0, 0.633], [5.993, 3.991, 1.961], [6.024, 6.018, 3.349], [3.965, 6.03, 4.698], [3.991, 3.971, 6.041], [6.027, 3.995, 7.417], [5.995, 6.015, 8.76], [3.991, 5.976, 10.059]]}}, "superlattice_before_relaxing": {"cell_A": [[7.99, 0.0, 0.0], [0.0, 7.99, 0.0], [0.0, 0.0, 33.078]], "symbols": ["Ge", "Ge", "Ge", "Ge", "Ge", "Ge", "Ge", "Ge", "Ge", "Ge", "Ge", "Ge", "Ge", "Ge", "Ge", "Ge", "Ge", "Ge", "Ge", "Ge", "Ge", "Ge", "Ge", "Ge", "Ge", "Ge", "Ge", "Ge", "Ge", "Ge", "Ge", "Ge", "Ge", "Ge", "Ge", "Ge", "Ge", "Ge", "Ge", "Ge", "Ge", "Ge", "Ge", "Ge", "Ge", "Ge", "Ge", "Ge", "Si", "Si", "Ge", "Si", "Ge", "Si", "Si", "Si", "Si", "Si", "Si", "Si", "Si", "Ge", "Si", "Si", "Ge", "Si", "Ge", "Si", "Si", "Si", "Si", "Si", "Si", "Ge", "Ge", "Ge", "Ge", "Ge", "Si", "Si", "Si", "Si", "Ge", "Si", "Si", "Si", "Si", "Si", "Ge", "Si", "Ge", "Si", "Si", "Ge", "Ge", "Ge"], "positions_A": [[7.99, 7.99, 0.706], [1.998, 7.99, 2.119], [1.998, 1.998, 3.531], [7.99, 1.998, 4.944], [7.99, 7.99, 6.356], [1.998, 7.99, 7.769], [1.998, 1.998, 9.181], [7.99, 1.998, 10.594], [7.99, 7.99, 12.006], [1.998, 7.99, 13.419], [1.998, 1.998, 14.831], [7.99, 1.998, 16.244], [7.99, 3.995, 0.706], [1.998, 3.995, 2.119], [1.998, 5.993, 3.531], [7.99, 5.993, 4.944], [7.99, 3.995, 6.356], [1.998, 3.995, 7.769], [1.998, 5.993, 9.181], [7.99, 5.993, 10.594], [7.99, 3.995, 12.006], [1.998, 3.995, 13.419], [1.998, 5.993, 14.831], [7.99, 5.993, 16.244], [3.995, 7.99, 0.706], [5.993, 7.99, 2.119], [5.993, 1.998, 3.531], [3.995, 1.998, 4.944], [3.995, 7.99, 6.356], [5.993, 7.99, 7.769], [5.993, 1.998, 9.181], [3.995, 1.998, 10.594], [3.995, 7.99, 12.006], [5.993, 7.99, 13.419], [5.993, 1.998, 14.831], [3.995, 1.998, 16.244], [3.995, 3.995, 0.706], [5.993, 3.995, 2.119], [5.993, 5.993, 3.531], [3.995, 5.993, 4.944], [3.995, 3.995, 6.356], [5.993, 3.995, 7.769], [5.993, 5.993, 9.181], [3.995, 5.993, 10.594], [3.995, 3.995, 12.006], [5.993, 3.995, 13.419], [5.993, 5.993, 14.831], [3.995, 5.993, 16.244], [0.004, 7.99, 17.613], [1.964, 7.969, 18.957], [1.993, 1.997, 20.3], [0.005, 2.015, 21.675], [0.008, 7.988, 23.021], [2.02, 0.005, 24.38], [1.991, 1.972, 25.712], [0.008, 1.983, 27.036], [0.029, 3.996, 17.578], [1.996, 4.017, 18.933], [1.967, 5.993, 20.278], [0.03, 5.975, 21.653], [0.005, 3.998, 22.972], [1.964, 3.991, 24.373], [1.995, 6.019, 25.705], [0.004, 6.008, 27.028], [3.991, 7.986, 17.619], [6.026, 0.003, 18.937], [5.998, 1.97, 20.322], [3.99, 1.96, 21.669], [3.988, 0.022, 23.041], [5.972, 0.001, 24.374], [5.999, 1.976, 25.718], [3.987, 2.015, 27.016], [3.965, 4.0, 17.583], [5.993, 3.991, 18.911], [6.024, 6.018, 20.299], [3.965, 6.03, 21.648], [3.991, 3.971, 22.991], [6.027, 3.995, 24.367], [5.995, 6.015, 25.71], [3.991, 5.976, 27.009], [0.004, 7.99, 28.365], [1.964, 7.969, 29.709], [1.993, 1.997, 31.051], [0.005, 2.015, 32.426], [0.029, 3.996, 28.33], [1.996, 4.017, 29.685], [1.967, 5.993, 31.029], [0.03, 5.975, 32.405], [3.991, 7.986, 28.371], [6.026, 0.003, 29.689], [5.998, 1.97, 31.074], [3.99, 1.96, 32.421], [3.965, 4.0, 28.335], [5.993, 3.991, 29.663], [6.024, 6.018, 31.051], [3.965, 6.03, 32.399]]}, "superlattice_after_relaxing": {"cell_A": [[7.99, 0.0, 0.0], [0.0, 7.99, 0.0], [0.0, 0.0, 33.078]], "symbols": ["Ge", "Ge", "Ge", "Ge", "Ge", "Ge", "Ge", "Ge", "Ge", "Ge", "Ge", "Ge", "Ge", "Ge", "Ge", "Ge", "Ge", "Ge", "Ge", "Ge", "Ge", "Ge", "Ge", "Ge", "Ge", "Ge", "Ge", "Ge", "Ge", "Ge", "Ge", "Ge", "Ge", "Ge", "Ge", "Ge", "Ge", "Ge", "Ge", "Ge", "Ge", "Ge", "Ge", "Ge", "Ge", "Ge", "Ge", "Ge", "Si", "Si", "Ge", "Si", "Ge", "Si", "Si", "Si", "Si", "Si", "Si", "Si", "Si", "Ge", "Si", "Si", "Ge", "Si", "Ge", "Si", "Si", "Si", "Si", "Si", "Si", "Ge", "Ge", "Ge", "Ge", "Ge", "Si", "Si", "Si", "Si", "Ge", "Si", "Si", "Si", "Si", "Si", "Ge", "Si", "Ge", "Si", "Si", "Ge", "Ge", "Ge"], "positions_A": [[8.004, 7.987, 0.68], [1.993, 7.996, 2.123], [1.992, 2.0, 3.534], [7.987, 1.999, 4.944], [7.989, 7.989, 6.352], [1.999, 7.99, 7.763], [1.999, 1.997, 9.177], [7.989, 1.996, 10.589], [7.986, 7.991, 12.007], [1.997, 7.989, 13.413], [1.994, 1.997, 14.821], [8.002, 1.997, 16.257], [7.997, 4.0, 0.685], [1.996, 3.99, 2.115], [1.999, 5.992, 3.524], [7.989, 5.993, 4.935], [7.989, 3.998, 6.353], [1.999, 3.996, 7.764], [1.999, 5.994, 9.179], [7.988, 5.995, 10.59], [7.989, 3.994, 11.998], [1.992, 3.995, 13.412], [1.991, 5.993, 14.824], [7.995, 5.992, 16.259], [3.983, 8.016, 0.705], [6.0, 7.99, 2.098], [5.999, 1.997, 3.516], [4.0, 1.998, 4.932], [3.997, 7.991, 6.347], [5.991, 7.99, 7.764], [5.992, 1.997, 9.176], [3.996, 1.997, 10.593], [3.999, 7.991, 12.009], [5.993, 7.992, 13.432], [5.995, 2.004, 14.846], [3.982, 2.02, 16.244], [3.991, 3.972, 0.699], [5.997, 3.998, 2.103], [5.993, 5.995, 3.517], [3.997, 5.993, 4.934], [3.997, 3.995, 6.348], [5.992, 3.997, 7.765], [5.991, 5.994, 9.178], [3.997, 5.993, 10.594], [3.996, 3.995, 12.008], [5.997, 3.993, 13.419], [5.998, 5.985, 14.837], [3.989, 5.969, 16.234], [0.005, 7.991, 17.619], [1.959, 7.967, 18.966], [1.991, 1.993, 20.314], [0.004, 2.013, 21.687], [0.008, 7.987, 23.033], [2.02, 0.004, 24.387], [1.992, 1.971, 25.716], [0.007, 1.98, 27.035], [0.03, 3.993, 17.614], [1.996, 4.016, 18.955], [1.965, 5.995, 20.291], [0.029, 5.976, 21.665], [0.004, 3.997, 22.981], [1.964, 3.991, 24.379], [1.996, 6.019, 25.709], [0.003, 6.011, 27.028], [3.989, 7.984, 17.64], [6.029, 0.003, 18.942], [5.998, 1.966, 20.335], [3.99, 1.957, 21.679], [3.988, 0.022, 23.052], [5.971, 0.001, 24.382], [5.998, 1.975, 25.721], [3.987, 2.016, 27.017], [3.962, 3.999, 17.612], [5.99, 3.989, 18.929], [6.025, 6.02, 20.309], [3.965, 6.032, 21.657], [3.992, 3.971, 22.998], [6.026, 3.995, 24.373], [5.995, 6.016, 25.714], [3.992, 5.975, 27.01], [0.004, 7.991, 28.369], [1.968, 7.97, 29.708], [1.992, 2.005, 31.042], [0.007, 2.001, 32.417], [0.028, 3.996, 28.317], [1.99, 4.017, 29.67], [1.966, 5.987, 31.018], [0.033, 5.99, 32.394], [3.991, 7.986, 28.368], [6.021, 0.004, 29.69], [5.999, 1.977, 31.069], [3.989, 1.997, 32.408], [3.966, 4.0, 28.333], [5.999, 3.991, 29.652], [6.025, 6.013, 31.044], [3.963, 5.996, 32.385]]}, "run_times": ["r²SCAN+rVV10 relaxation of a strained layer in VASP, 2 runs (4 to 32 atoms): 76 to 749 s each on 16 vCPUs (Intel Xeon).", "r²SCAN and HSE06 levels of a strained layer in VASP, 2 runs (4 to 32 atoms): 237 to 1,275 s each on 16 vCPUs (AMD EPYC, Intel Xeon).", "r²SCAN levels of a strained layer, without and with spin–orbit coupling, in VASP, 2 runs (4 to 32 atoms): 44 to 639 s each on 16 vCPUs (AMD EPYC).", "r²SCAN relaxation of the superlattice in VASP (96 atoms): 1,061 s on 60 vCPUs (AMD EPYC)."]}